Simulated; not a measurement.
{"formula": "BaMnPuO6", "space_group": "P-31c", "property": "Bader charges", "method": {"name": "r²SCAN+U (U = 1.7 eV on Mn and 1 eV on Pu), with Bader's analysis of the density", "program": "our DFT code", "known_error": "In our tests on over 100 crystals, our DFT code's and VASP's mean charges of an element differed by 0.01 e in the median, and by about 0.3 e at most, in perchlorates, where our DFT code's match a calculation with all the electrons."}, "notes": ["A Bader charge is not an oxidation state: in a salt it's usually smaller, and in an alloy it also counts how the atoms share the space.", "Our own script averages the atoms' charges, and gives any maximum of the density on a bond between two like atoms of a non-metal or metalloid to those atoms.", "The values leave out spin–orbit coupling.", "The remaining notes are on the crystal's structure and ground state.", "In our tests on oxides, the gap in r²SCAN with a U missed measured ones by 0.5 eV on average, and was about as often too wide as too narrow.", "r²SCAN+U can choose the wrong magnetic order, or give one to a crystal that really has none."], "caution": "The crystal's structure or ground state is in some doubt; see the notes after the results.", "structure": {"cell": {"a": 5.306, "c": 11.512}, "sites": [["Ba", "2b", 0, 0, 0], ["Mn", "2c", "1/3", "2/3", 0.25], ["Pu", "2d", "2/3", "1/3", 0.25], ["O", "12i", 0.0212, 0.3872, 0.1559]], "relaxed_in": "r²SCAN+U (U = 1.7 eV on Mn and 1 eV on Pu)", "starting_structure": "a calculated one from the Alexandria database"}, "values": {"mean_charges_e": {"Ba": 1.7, "Mn": 1.99, "Pu": 2.66, "O": -1.06}, "mean_basin_volumes_Å3": {"Ba": 26.0, "Mn": 6.8, "Pu": 14.2, "O": 15.5}}, "ground_state": {"method": "r²SCAN+U", "program": "our DFT code", "energy_above_hull_meV_per_atom": 78, "magnetic_order": "ferromagnetic", "kind_of_order_is_decided_in_this_method": false}, "notes_on_the_results": {"notes": ["The remaining notes are on the crystal's structure and ground state.", "The ground state's moments on plutonium are the spins alone, without the orbital moments that spin–orbit coupling brings. The real moments on plutonium, and their order, may be quite different, or they may vanish.", "The magnetic order is undecided, since the lowest states are too close to rank with confidence.", "An order of the f orbitals strains the crystal by up to 0.3% and shifts atoms by up to 0.05 Å, which is averaged out in the structure that is given."]}, "run_times": {"this_property": ["Our DFT code, r²SCAN+U single point with Bader charges (18 atoms, 160 k-points, spin-polarised): 63 s on 16 vCPUs (Intel Xeon)."]}}